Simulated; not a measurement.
{"material": "amorphous SiO₂/largely crystalline HfO₂ with an oxide layer of 50% In and 50% Na", "family": "dipole layers between amorphous silica and largely crystalline hafnia", "design": {"dopant": "Na", "codopant": "In", "share": 50}, "added_cations_1e14_per_cm2": {"In": 3.63, "Na": 3.63}, "method": "Learned potentials made this structure. NEP89 quenched the two films, and PET-MAD relaxed them, and then, with every mass set to 25 u, melted the middle of the stack at 5000 K, held it at 3200 K for 4.5 ps, cooled it to 1400 K in 9 ps and then to 100 K, and relaxed it. r²SCAN at 500 eV (PAW, Γ point, dipole correction) then relaxed it for up to 12 steps, towards 0.12 eV/Å. Atoms tagged 0 stayed where the potentials put them, and those tagged 2 moved as one body. The undoped stacks' and crystalline oxides' values were calculated beforehand in the DFT code, with the same PAW files. A threshold shift is the vacuum step of a blank, which is the same stack with a layer of HfO₂, less this stack's.", "check_against_measurements": "This method missed its check: for six elements, differences between mean shifts were 0.32 V off, where 0.25 was allowed and predicting no change gives 0.44. That supports a large change's direction, and not its size. The other quantities are unchecked. No measured shift was compared for In. No measured shift was compared for Na.", "limits": "There is no silicon channel, gate metal or fixed charge, and the layer was put at the interface by hand. The potentials have no explicit long-range electrostatics. PET-MAD's energies favour large dipoles more than r²SCAN's do, so it probably exaggerates differences between layers. The slab's free faces can set its gap. The melt's height is fixed by an assumed volume for each oxide, which the added thickness mostly repeats.", "note": "This is one small glass. Its step scatters from glass to glass by 0.6 to 1.2 V, depending on the layer, so only the mean of many is a prediction. A state's shares are as the DFT code divides it among the atoms, and another division would give other shares.", "zero_of_the_shifts": "The blank only adds HfO₂ to HfO₂, which should shift nothing, yet its vacuum step lies 0.26 ± 0.05 V from that of the stack with no layer, for an unknown cause. So the zero of these shifts is unsure by about that much, and those from the blank were mostly more negative than the measured ones.", "threshold_shift_of_all_cells_V": {"mean": -0.918, "standard_error": 0.085, "cells": 128, "mean_from_the_stack_with_no_layer": -0.653}, "r2SCAN": {"vacuum_step_hafnia_less_silica_eV": -0.704, "slab_gap_eV": 3.222, "highest_filled_state_shares": {"O": 0.93, "Si": 0.05, "Hf": 0.0, "Na": 0.01, "In": 0.0}, "lowest_empty_state_shares": {"O": 0.55, "Si": 0.04, "Hf": 0.06, "Na": 0.05, "In": 0.3}, "threshold_shift_V": -1.118, "largest_force_left_eV_per_angstrom": 0.129, "dopants": {"In": {"effective_coordination_number": 4.52, "oxygen_bond_angstrom": 2.116, "share_of_its_oxygens_on_Si": 0.56, "share_of_its_oxygens_on_Hf": 0.5}, "Na": {"effective_coordination_number": 3.82, "oxygen_bond_angstrom": 2.365, "share_of_its_oxygens_on_Si": 0.86, "share_of_its_oxygens_on_Hf": 0.29}}, "Si_O_Si_bridges": 42, "oxygens_on_one_Si": 12, "O_O_bonds": 0}, "structure_from_the_learned_potentials": {"cell_angstrom": [10.5, 10.5, 29.0], "elements": "O O Si O O O O O O Si Si Si Si O O Si O Si O O O Si Si O O Si O O Si O O O O Si O Si Si O O Si O O O O O O O O Si O O O Si O O O O Si Si Si Si O Si Si O O O O O Si O O Hf O O Hf O Hf Hf O O O Hf Hf O O Hf O Hf O Hf O O O Hf O Hf O O O O O Hf O O O O O O O O O O O O O O O O Hf O O Hf Hf O O O Hf O O Hf Hf O O O Hf O O Hf Hf O Hf Hf Hf O O Na In Na O In O O In O O Na Na O In", "tags": "1100100101001000111011101110101010011110011010010110010101100001001110102121212121212111222222121111122122221112111121111112112222112222122121221111111111111111", "positions_angstrom": [[8.746, 6.33, 13.98], [4.344, 8.74, 10.092], [0.344, 5.976, 6.427], [9.718, 9.804, 5.615], [3.747, 2.526, 10.277], [4.152, 6.838, 8.113], [7.251, 0.693, 5.499], [8.365, 4.677, 11.941], [0.529, 8.757, 7.734], [8.798, 0.2, 13.084], [0.458, 9.596, 9.106], [3.5, 6.407, 6.686], [9.058, 4.845, 13.448], [6.832, 5.11, 6.977], [0.654, 3.058, 8.158], [5.507, 4.121, 6.845], [7.091, 0.102, 9.917], [9.689, 8.36, 11.505], [7.763, 5.409, 9.385], [6.113, 8.684, 8.119], [1.121, 2.402, 10.666], [5.106, 3.316, 9.943], [7.868, 5.886, 10.937], [4.323, 5.068, 6.23], [0.51, 7.93, 12.226], [3.027, 9.365, 10.84], [4.88, 4.584, 10.935], [5.189, 3.599, 8.353], [0.194, 2.061, 9.399], [5.562, 2.706, 5.973], [8.333, 3.789, 14.515], [8.28, 10.356, 7.703], [7.944, 1.256, 12.121], [6.818, 10.139, 8.386], [4.544, 0.043, 5.583], [2.586, 1.995, 11.287], [5.226, 5.544, 12.176], [8.0, 0.253, 14.498], [9.775, 9.327, 10.152], [5.759, 1.071, 6.136], [3.595, 9.379, 7.734], [6.454, 6.443, 11.554], [6.492, 2.586, 10.43], [9.48, 6.137, 7.356], [2.507, 2.495, 12.818], [8.721, 3.647, 7.707], [3.735, 7.748, 5.724], [1.78, 9.009, 9.9], [0.486, 8.895, 6.1], [9.116, 2.0, 9.864], [8.902, 7.078, 10.913], [1.92, 6.02, 6.904], [4.563, 8.34, 8.538], [8.437, 6.1, 18.041], [1.916, 9.595, 5.655], [5.742, 4.915, 13.574], [0.292, 7.362, 5.53], [3.984, 7.875, 13.399], [7.704, 1.489, 10.522], [8.717, 0.44, 6.231], [3.476, 9.358, 6.105], [0.119, 4.393, 5.948], [10.071, 3.192, 6.942], [7.615, 3.804, 15.987], [9.642, 1.796, 6.23], [0.574, 0.648, 8.73], [3.179, 8.828, 12.364], [2.882, 0.423, 11.163], [3.88, 6.406, 12.613], [8.234, 5.179, 7.844], [8.679, 9.203, 12.491], [5.866, 0.78, 7.733], [6.632, 5.94, 21.974], [0.095, 4.37, 13.349], [4.884, 7.053, 21.683], [6.463, 6.773, 17.862], [6.631, 4.567, 23.446], [4.812, 4.208, 19.381], [1.385, 3.276, 23.074], [6.85, 7.952, 16.17], [3.134, 4.567, 23.445], [6.75, 8.384, 19.136], [8.384, 8.526, 23.07], [2.976, 1.66, 17.944], [1.386, 9.781, 21.487], [5.526, 8.163, 13.743], [8.397, 4.466, 19.321], [10.061, 3.206, 19.3], [3.132, 5.94, 21.971], [3.133, 9.817, 23.446], [10.133, 0.693, 21.97], [10.133, 4.569, 23.447], [3.134, 2.126, 23.501], [6.634, 7.376, 23.499], [1.37, 9.637, 19.385], [1.385, 4.531, 21.49], [10.238, 7.083, 18.33], [10.144, 5.672, 19.876], [3.122, 5.653, 19.886], [4.721, 2.784, 17.82], [4.581, 8.146, 17.636], [8.382, 4.531, 21.491], [8.384, 3.276, 23.074], [10.161, 8.39, 19.817], [10.134, 2.128, 23.498], [3.132, 7.376, 23.496], [4.884, 1.804, 21.683], [10.134, 7.379, 23.498], [6.717, 3.176, 19.357], [1.353, 5.753, 17.947], [10.444, 2.039, 15.705], [8.382, 9.781, 21.486], [8.501, 3.464, 17.334], [1.178, 0.509, 17.927], [1.461, 8.24, 17.874], [3.24, 0.399, 19.597], [8.383, 7.055, 21.682], [6.786, 5.21, 16.182], [5.394, 0.09, 17.596], [6.536, 1.748, 17.924], [3.196, 8.401, 19.753], [6.546, 5.664, 19.748], [10.24, 1.928, 17.601], [6.633, 0.69, 21.973], [10.075, 0.431, 19.848], [3.068, 3.147, 19.654], [10.133, 9.819, 23.44], [1.384, 8.526, 23.07], [4.883, 9.778, 21.489], [1.385, 1.808, 21.683], [8.506, 9.721, 19.353], [1.366, 4.25, 19.354], [4.884, 4.529, 21.488], [6.634, 2.126, 23.499], [6.634, 9.817, 23.445], [4.884, 8.524, 23.072], [4.677, 5.618, 17.856], [8.383, 1.807, 21.682], [3.133, 0.69, 21.974], [3.036, 6.967, 18.361], [1.383, 7.056, 21.681], [4.999, 9.502, 19.338], [10.132, 5.941, 21.974], [4.884, 3.275, 23.072], [3.246, 0.765, 16.148], [3.175, 8.12, 14.807], [4.702, 4.083, 15.837], [0.677, 2.423, 13.851], [1.318, 9.354, 13.694], [1.53, 3.035, 17.652], [8.093, 9.609, 16.114], [9.165, 8.709, 17.579], [10.35, 0.641, 13.148], [6.795, 6.664, 14.474], [8.342, 0.658, 17.678], [6.589, 2.54, 15.978], [1.444, 5.938, 12.315], [6.614, 2.578, 13.465], [6.653, 0.411, 19.8], [4.187, 9.492, 16.04]]}, "structure_after_r2SCAN": {"cell_angstrom": [10.5, 10.5, 29.0], "elements": "O O Si O O O O O O Si Si Si Si O O Si O Si O O O Si Si O O Si O O Si O O O O Si O Si Si O O Si O O O O O O O O Si O O O Si O O O O Si Si Si Si O Si Si O O O O O Si O O Hf O O Hf O Hf Hf O O O Hf Hf O O Hf O Hf O Hf O O O Hf O Hf O O O O O Hf O O O O O O O O O O O O O O O O Hf O O Hf Hf O O O Hf O O Hf Hf O O O Hf O O Hf Hf O Hf Hf Hf O O Na In Na O In O O In O O Na Na O In", "tags": "1100100101001000111011101110101010011110011010010110010101100001001110102121212121212111222222121111122122221112111121111112112222112222122121221111111111111111", "positions_angstrom": [[9.002, 6.318, 13.753], [4.346, 8.686, 10.094], [0.344, 5.976, 6.427], [9.718, 9.804, 5.615], [3.793, 2.814, 10.399], [4.152, 6.838, 8.113], [7.251, 0.693, 5.499], [8.476, 4.635, 11.784], [0.529, 8.757, 7.734], [8.823, 0.173, 12.996], [0.458, 9.596, 9.106], [3.5, 6.407, 6.686], [9.278, 4.828, 13.227], [6.832, 5.11, 6.977], [0.654, 3.058, 8.158], [5.507, 4.121, 6.845], [7.09, 0.112, 9.904], [9.81, 8.387, 11.531], [7.784, 5.511, 9.356], [6.113, 8.684, 8.119], [1.174, 2.388, 10.648], [5.193, 3.427, 9.946], [8.056, 5.941, 10.89], [4.323, 5.068, 6.23], [0.647, 8.115, 12.297], [3.061, 9.425, 10.793], [5.171, 4.822, 10.768], [5.189, 3.599, 8.353], [0.218, 2.06, 9.4], [5.562, 2.706, 5.973], [8.614, 3.752, 14.284], [8.28, 10.356, 7.703], [7.98, 1.24, 12.048], [6.818, 10.139, 8.386], [4.544, 0.043, 5.583], [2.672, 2.009, 11.222], [5.412, 5.727, 12.059], [8.003, 0.3, 14.374], [9.785, 9.337, 10.16], [5.759, 1.071, 6.136], [3.595, 9.379, 7.734], [6.727, 6.629, 11.597], [6.53, 2.615, 10.407], [9.48, 6.137, 7.356], [2.605, 2.302, 12.792], [8.721, 3.647, 7.707], [3.735, 7.748, 5.724], [1.787, 9.027, 9.904], [0.486, 8.895, 6.1], [9.138, 2.015, 9.831], [9.241, 6.993, 10.898], [1.92, 6.02, 6.904], [4.563, 8.34, 8.538], [8.797, 6.114, 17.739], [1.916, 9.595, 5.655], [5.843, 5.081, 13.472], [0.292, 7.362, 5.53], [4.066, 8.015, 13.31], [7.726, 1.502, 10.477], [8.717, 0.44, 6.231], [3.476, 9.358, 6.105], [0.119, 4.393, 5.948], [10.071, 3.192, 6.942], [7.889, 3.844, 15.743], [9.642, 1.796, 6.23], [0.574, 0.648, 8.73], [3.244, 9.053, 12.364], [3.086, 0.516, 10.817], [4.076, 6.629, 12.397], [8.234, 5.179, 7.844], [8.678, 9.141, 12.458], [5.866, 0.78, 7.733], [7.004, 5.975, 21.66], [0.313, 4.371, 13.078], [5.255, 7.089, 21.369], [6.81, 6.766, 17.595], [7.003, 4.602, 23.132], [5.153, 4.209, 19.101], [1.756, 3.312, 22.76], [7.123, 7.943, 15.896], [3.506, 4.603, 23.131], [7.139, 8.397, 18.884], [8.755, 8.562, 22.756], [3.317, 1.678, 17.632], [1.758, 9.817, 21.173], [5.599, 8.41, 13.728], [8.758, 4.508, 19.037], [10.412, 3.257, 19.018], [3.504, 5.975, 21.657], [3.504, 9.852, 23.132], [10.505, 0.729, 21.656], [10.505, 4.605, 23.132], [3.505, 2.162, 23.186], [7.005, 7.412, 23.185], [1.764, 9.633, 19.081], [1.756, 4.566, 21.176], [10.58, 7.128, 18.001], [10.516, 5.726, 19.56], [3.474, 5.686, 19.564], [5.103, 2.72, 17.609], [4.973, 8.168, 17.383], [8.753, 4.567, 21.177], [8.755, 3.311, 22.759], [10.53, 8.425, 19.505], [10.505, 2.163, 23.184], [3.504, 7.411, 23.182], [5.255, 1.84, 21.369], [10.505, 7.414, 23.184], [7.078, 3.223, 19.136], [1.704, 5.786, 17.614], [10.665, 1.938, 15.518], [8.753, 9.816, 21.172], [8.736, 3.444, 17.096], [1.57, 0.511, 17.638], [1.803, 8.269, 17.572], [3.69, 0.414, 19.233], [8.754, 7.091, 21.368], [7.135, 5.274, 15.918], [6.18, -0.05, 17.101], [6.958, 1.837, 17.661], [3.558, 8.42, 19.443], [6.9, 5.699, 19.447], [10.594, 1.892, 17.427], [7.004, 0.726, 21.659], [10.467, 0.476, 19.536], [3.402, 3.174, 19.355], [10.504, 9.855, 23.125], [1.756, 8.562, 22.756], [5.254, 9.813, 21.175], [1.756, 1.843, 21.369], [8.886, 9.736, 19.074], [1.724, 4.299, 19.027], [5.256, 4.564, 21.174], [7.006, 2.162, 23.185], [7.006, 9.853, 23.131], [5.255, 8.559, 22.758], [5.026, 5.607, 17.551], [8.755, 1.842, 21.368], [3.504, 0.726, 21.66], [3.389, 7.003, 18.033], [1.754, 7.092, 21.367], [5.408, 9.531, 19.012], [10.504, 5.977, 21.66], [5.256, 3.31, 22.758], [3.779, 0.662, 15.979], [3.31, 8.068, 14.741], [4.993, 4.209, 15.624], [0.725, 2.396, 13.656], [1.42, 9.435, 13.921], [1.869, 3.06, 17.342], [8.129, 9.74, 16.051], [9.464, 8.756, 17.277], [10.374, 0.604, 13.002], [7.066, 6.79, 14.19], [8.767, 0.743, 17.518], [6.82, 2.628, 15.714], [1.572, 6.117, 12.268], [6.712, 2.456, 13.452], [6.965, 0.458, 19.49], [4.795, 9.427, 15.666]]}, "run_times": ["melt and quench of 2 cells with the learned potential PET-MAD, 64 runs (160 atoms): 1,886 to 6,805 s each on 4 vCPUs (AMD EPYC, Intel Xeon).", "r²SCAN relaxation, 128 runs (160 atoms): 115 to 591 s each on 16 vCPUs (AMD EPYC, Intel Xeon).", "HSE06 single point, 4 runs (160 atoms): 429 to 851 s each on 16 vCPUs (AMD EPYC, Intel Xeon)."]}